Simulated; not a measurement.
{"formula": "NaBrO3", "space_group": "P2_13", "property": "sound speeds, the Debye temperature, and rough estimates of the thermal conductivity", "method": {"name": "Christoffel's equation for sound, starting from the crystal as relaxed in AM05", "program": "VASP 6.6.1", "run_in": "AM05", "by_quantity": ["Debye temperature, longitudinal speed of sound, transverse speed of sound: AM05, from the elastic constants"], "in_general": "The elastic constants, from strained cells in the ground state's own method, give the speeds and the Debye temperature. Cahill's model gives the conductivity of a glass, and Slack's formula a rough one for the crystal, with no scattering calculated and the anharmonicity guessed from Poisson's ratio. In our test on 51 measured crystals, with r²SCAN's elastic constants, Slack's was typically off by a factor of 2.6, either way. The ground state's own program gives the stresses. Our own scripts fit the elastic constants to them, and apply the published formulas."}, "structure": {"cell": {"a": 6.789}, "sites": [["Na", "4a", 0.0769, 0.0769, 0.0769], ["Br", "4a", 0.4061, 0.4061, 0.4061], ["O", "12b", 0.0076, 0.2127, 0.4034]], "relaxed_in": "AM05", "starting_structure": "a measured one from the Crystallography Open Database"}, "values": {"longitudinal_sound_speed_of_a_polycrystal_in_km/s": 3.69, "shear_sound_speed_of_a_polycrystal_in_km/s": 2.17, "Debye_mean_of_the_sound_speeds_in_km/s": 2.41, "highest_sound_speed_in_any_direction_in_km/s": 3.76, "lowest_sound_speed_in_any_direction_in_km/s": 2.11, "acoustic_impedance_of_a_polycrystal_in_MRayl": 11.8, "Debye_temperature_from_the_elastic_constants_in_K": 286, "least_lattice_thermal_conductivity_at_300_K_by_Cahill's_model_in_W/(m_K)": 0.68, "lattice_thermal_conductivity_at_300_K_by_Slack's_formula_in_W/(m_K)": 1.3}, "notes_on_the_results": {"notes": ["Sound, from the elastic constants by VASP's AM05: in a polycrystal 3.69 km/s lengthwise and 2.17 in shear, from a bulk modulus of 23.4 GPa, a shear modulus of 15.1 GPa and a density of 3.20 g/cm³. Its acoustic impedance is 11.8 MRayl.", "The three waves' speeds in km/s are 3.76, 2.11 and 2.11 along a. Over all directions they range from 2.11 to 3.76.", "Debye temperature: 286 K, from a mean speed of 2.41 km/s, which is over the single crystal's directions and weights the slowest waves most.", "Cahill's model gives 0.68 W/(m K) at 300 K for the conductivity that its lattice would have as a glass, which is roughly the least that it could have.", "Slack's formula gives 1.3 W/(m K) at 300 K, for 20 atoms in the primitive cell and a Grüneisen parameter of 1.43, which is only guessed from Poisson's ratio, 0.23. No scattering of phonons was calculated."]}, "run_times": {"this_calculation": ["The learned potential PET-OMat, finite-difference Hessian to precondition DFT's relaxation, 3 runs (20 atoms): 11 to 15 s each on 4 vCPUs (AMD EPYC), summing to 41 s.", "VASP, AM05 relaxation in a fixed cell for the elastic constants, 3 runs (20 atoms, 54 k-points): from 84 s (3 steps) to 4.7 min (6 steps) on 32 vCPUs (AMD EPYC), summing to 9.9 min.", "Together these used 5.3 vCPU-hours."]}}